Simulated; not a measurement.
{"formula": "TiVWCr", "space_group": "F-43m", "property": "magnetic ground state among collinear orders", "method": {"name": "r²SCAN", "program": "dft", "known_error": "On metals of V to Ni other than oxides and halides in our tests, it told rightly whether a magnet has a net moment or is an antiferromagnet in 82 of 96, made strong magnets' net moments 14% too large on average, and gave moments to 13 of 22 that have no magnetic order. Its competing phases and elements may have used any of our builds. Put on one zero, their energies agreed within 0.13 meV per atom in nine of ten, but about one magnetic run in fifty ended in another state."}, "notes": ["The moments are spins alone, and a site's is that within a sphere whose radius is about 0.4 of its atom's shortest bond.", "The values with spin–orbit coupling rest on a further run, with no atom moved and the spins started along c. All the others leave it out.", "r²SCAN puts the magnetic metals Cr, Fe and Co too low in energy beside many of their compounds, so one that has been made can seem unstable, most of all where that element is among its competing phases.", "Plain r²SCAN's moments in the antiferromagnetic metals that we tested were about right where the measured ones are large, but 1 to 2 μB too high where those are about 2 μB or less. Plain r²SCAN also gives moments, small or large, to many metals that have no magnetic order."], "caution": "Some of these results are doubtful; see the notes after them.", "structure": {"cell": {"a": 6.119}, "sites": [["Ti", "4a", 0, 0, 0], ["V", "4c", 0.25, 0.25, 0.25], ["W", "4b", 0.5, 0.5, 0.5], ["Cr", "4d", 0.75, 0.75, 0.75]], "relaxed_in": "r²SCAN", "starting_structure": "a calculated one from the Alexandria database"}, "values": {"magnetic_order": "antiferromagnetic", "kind_of_order_is_decided_in_this_method": true, "net_moment_μB_per_formula_unit": 0.0, "site_moments_μB": {"Ti": [0.13, -0.13], "V": [1.14, -1.14], "W": [0.22, -0.22], "Cr": [0.93, -0.93]}, "with_spin_orbit": {"sizes_of_spin_moments_μB": {"V": 1.11, "W": 0.22, "Cr": 0.97}}, "without_it_on_the_same_k_points": {"sizes_of_spin_moments_μB": {"V": 1.11, "W": 0.22, "Cr": 0.95}}, "list_of_orders": [{"order": "the ground state's order (spins opposed in half of the Cr–V pairs at 3.06 Å and half of the V–V pairs at 4.32 Å)", "energy_meV_per_magnetic_atom": -7.6}, {"order": "parallel spins (0.7 μB on Cr)", "energy_meV_per_magnetic_atom": 0}, {"order": "spins opposed in 1/3 of the Cr–V pairs at 3.06 Å and half of the V–V pairs at 4.32 Å", "energy_meV_per_magnetic_atom": 7.6}]}, "ground_state": {"method": "r²SCAN", "program": "dft", "energy_above_hull_meV_per_atom": 100}, "notes_on_the_results": {"notes": ["By their coarse meshes of k-points, the list's energies can be several meV off.", "Spins are opposed in half of the Cr–V pairs at 3.06 Å and in half of the Cr–Cr pairs at 4.33 Å. The spins form (111) layers 1.8 Å apart, two up and two down.", "This is the lowest state found from 17 collinear starts. The list's distances and energies, per V or Cr atom, are from rougher runs with fewer k-points, on the structure relaxed from parallel spins. With the two compared states relaxed and with the full k-points, this state lies 8.6 meV per V or Cr atom below parallel spins. The list leaves out further states, from +11.0 up.", "In its magnetic order, a distortion strains the crystal by up to 0.9% and shifts atoms by up to 0.02 Å, which is averaged out in the structure that is given."]}}